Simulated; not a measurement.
{"formula": "Na2O", "space_group": "Fm-3m", "property": "relaxed structure and ground state", "method": {"name": "rVV10", "program": "VASP 6.6.1", "in_general": "The crystal is relaxed with density functional theory in VASP, a plane-wave PAW code, using rVV10, a nonlocal van der Waals functional, with spin. DFT starts from a learned potential's guess (PET-MAD or PET-OMat) where that lies near the starting structure, and from the starting structure too where the guess goes far. A few collinear magnetic orders are tried wherever a moment survives, and the relaxation keeps the starting symmetry unless such an order lowers it. All this is at 0 K, for perfectly ordered crystals, without zero-point energy, spin–orbit coupling or a Hubbard U. VASP gives the energies, forces and stresses, and our own optimiser moves the atoms and the cell, with the stress corrected for the finite cutoff."}, "structure": {"cell": {"a": 5.552}, "sites": [["Na", "8c", 0.25, 0.25, 0.25], ["O", "4a", 0, 0, 0]], "relaxed_in": "rVV10", "starting_structure": "a measured one from the Crystallography Open Database", "before_relaxation": {"space_group": "Fm-3m", "cell": {"a": 5.55}, "sites": [["Na", "8c", 0.25, 0.25, 0.25], ["O", "4a", 0, 0, 0]]}}, "values": {"volume_Å3_per_atom": 14.26, "density_g_per_cm3": 2.41, "formation_energy_eV_per_atom": -1.391, "band_gap_eV": 1.85, "least_direct_gap_eV": 1.85, "magnetic_order": "none"}, "measured": ["Measured at an unlisted temperature: a = 5.550 Å (Zintl et al., Zeitschrift für Elektrochemie und angewandte physikalische Chemie 40, 588, 1934; COD 1010876). Cells that old were often given in kX units, and so may be 0.2% too short. The relaxed volume is 0.1% larger."], "notes_on_the_results": {"notes": ["Relaxed Na₂O: space group Fm-3m, 3 atoms in the primitive cell, 14.26 Å³ per atom, 2.41 g/cm³", "Neighbours: Na has 4 O at 2.40 Å [NaO₄ tetrahedron]. O has 8 Na at 2.40 Å [ONa₈ cube]. The shortest Na–Na distance is 2.78 Å.", "Formation energy: −1.391 eV per atom, from bcc Na (space group Im-3m) and O₂ molecules.", "Magnetism: no moments survive from a start with parallel spins.", "Band gap (rVV10): 1.85 eV, direct, at Γ. The valence bands are as high at a point near k = (0.21, 0.21, 0.03), to within 0.01 eV. Here k is in the reciprocal axes of the conventional cell."]}, "run_times": {"this_calculation": ["VASP, rVV10 single point, 2 runs (3 atoms): 10 s (5×5×5 k-mesh, spin-polarised, light settings) and 16 s (432 k-points) on 16 vCPUs (Intel Xeon).", "The learned potential PET-OMat, finite-difference Hessian to precondition DFT's relaxation (3 atoms): 11 s on 4 vCPUs (AMD EPYC).", "VASP, rVV10 relaxation (3 atoms, 5×5×5 k-mesh, 3 steps): 40 s on 16 vCPUs (AMD EPYC).", "VASP, rVV10 single point with band energies (3 atoms, 6×6×6 k-mesh, bands at 78 k-points): 16 s on 16 vCPUs (Intel Xeon).", "Together these used 23 vCPU-minutes."]}}